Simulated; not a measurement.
{"formula": "RbAg(HF2)2", "space_group": "I222", "property": "electric field gradients and quadrupole couplings", "method": {"name": "r²SCAN", "program": "dft", "known_error": "In our tests on 74 crystals, 83 quadrupole couplings of various elements lay typically 10% from the measured ones, and within 25% four times in five, though small ones can be far off."}, "notes": ["The gradients are for atoms at rest. Vzz is the tensor's principal value of largest size. A coupling is the size of eQVzz/h, for the isotope's tabulated quadrupole moment Q (Stone, IAEA, INDC(NDS)-0833, 2021).", "Our tests had no ²H.", "The remaining notes are on the crystal's structure and ground state.", "r²SCAN puts Cu's and Ag's filled d levels too high, so such a compound's gap is typically 1 to 2 eV too narrow, and can close."], "structure": {"cell": {"a": 5.273, "b": 6.033, "c": 7.045}, "sites": [["Rb", "2a", 0, 0, 0], ["Ag", "2c", 0, 0, 0.5], ["H", "4j", 0, 0.5, 0.2008], ["F", "8k", 0.1665, 0.38, 0.7977]], "relaxed_in": "r²SCAN", "starting_structure": "a calculated one from the Alexandria database"}, "values": {"sites": {"Rb": {"Vzz_1e21_V_per_m2": 3.51, "asymmetry": 0.19, "Vzz_axis": "along a", "isotope": "87Rb", "quadrupole_coupling_size_MHz": 11.3, "highest_NQR_line_MHz": 5.69}, "Ag": {"Vzz_1e21_V_per_m2": 9.85, "asymmetry": 0.53}, "H": {"Vzz_1e21_V_per_m2": 0.81, "asymmetry": 0.02, "isotope": "2H", "quadrupole_coupling_size_MHz": 0.056, "highest_NQR_line_MHz": 0.042}, "F": {"Vzz_1e21_V_per_m2": 9.69, "asymmetry": 0.49}}}, "ground_state": {"method": "r²SCAN", "program": "dft", "energy_above_hull_meV_per_atom": 36, "magnetic_order": "none"}, "run_times": {"this_property": ["r²SCAN single point with electric field gradients (8 atoms, 7×7×7 k-mesh): 11 s on 4 vCPUs (Intel Xeon)."]}}